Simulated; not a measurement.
{"formula": "NaCa4F10", "space_group": "C2/m", "property": "magnetic ground state among collinear orders", "method": {"name": "r²SCAN", "program": "dft", "known_error": "On insulators without a U in our tests, it told rightly whether a magnet has a net moment or is an antiferromagnet in 124 of 135, missed measured ordered moments by 0.4 μB on average, and gave an order to 9 of 22 that really have none. Its competing phases and elements may have used any of our builds. Put on one zero, their energies agreed within 0.13 meV per atom in nine of ten, but about one magnetic run in fifty ended in another state."}, "notes": ["The moments are spins alone, and a site's is that within a sphere whose radius is about 0.4 of its atom's shortest bond.", "A label such as F1 counts that element's sites, in the structure's order.", "Where the moments lie on non-metals, the gap in r²SCAN can be far narrower than a hybrid functional's."], "caution": "Some of these results are doubtful; see the notes after them.", "values": {"magnetic_order": "ferromagnetic", "kind_of_order_is_decided_in_this_method": false, "net_moment_μB_per_formula_unit": 1.0, "magnetisation_T": 0.059, "site_moments_μB": {"F1": 0.05, "F4": 0.45}, "list_of_orders_from_another_structure_or_filling": [{"order": "spins opposed in 2/3 of the F4–F4 pairs at 2.64 Å and none at 14.11 Å", "energy_meV_per_magnetic_atom": -29}, {"order": "spins opposed in 2/3 of the F4–F4 pairs at 2.64 Å and all at 14.11 Å", "energy_meV_per_magnetic_atom": -29}, {"order": "spins opposed in 1/3 of the F4–F4 pairs at 2.64 Å and all at 14.11 Å", "energy_meV_per_magnetic_atom": -12.7}, {"order": "spins opposed in 1/3 of the F4–F4 pairs at 2.64 Å and none at 14.11 Å", "energy_meV_per_magnetic_atom": -12.7}, {"order": "parallel spins", "energy_meV_per_magnetic_atom": 0}]}, "structure": {"cell": {"a": 6.575, "b": 3.911, "c": 15.519, "beta": 94.65}, "sites": [["Na", "2a", 0, 0, 0], ["Ca", "4i", 0.1844, 0, 0.6014], ["Ca", "4i", 0.4464, 0, 0.1961], ["F", "4i", 0.1021, 0, 0.146], ["F", "4i", 0.1595, 0, 0.4493], ["F", "4i", 0.2093, 0, 0.753], ["F", "4i", 0.3825, 0, 0.0399], ["F", "4i", 0.4717, 0, 0.3479]], "relaxed_in": "r²SCAN", "starting_structure": "a calculated one from the Alexandria database"}, "ground_state": {"method": "r²SCAN", "program": "dft", "energy_above_hull_meV_per_atom": 20}, "notes_on_the_results": {"notes": ["By their coarse meshes of k-points, the list's energies can be several meV off.", "The crystal's relaxation began in space group R-3m with 15 atoms in the primitive cell, and didn't keep that symmetry.", "The magnetic order is undecided, since the lowest states are too close to rank with confidence. One of them has opposed spins and no net moment, and the values are for another.", "This is the lowest state found from nine collinear starts. The list's distances and energies, per magnetic atom, are from rougher runs with fewer k-points, on the structure to which parallel spins first relaxed. With the two compared states relaxed and with the full k-points, the best other state lies 0.2 meV per magnetic atom higher. The gap depends on the order: in r²SCAN and on the same k-points, another state, with opposed spins and no net moment, has a gap that is 0.09 eV wider. The list leaves out further states, from 0.0 up. In the list, the states at −12.7 and 0 are metals. The atoms that count as magnetic here are 1/5 of the F.", "Parallel spins gain 234 meV per magnetic atom by a distortion that changes the crystal's symmetry, to which an opposed order led, and the comparison allows for that.", "The list is from before parallel spins gained 234 meV per magnetic atom, so its differences hold much of that gain, and aren't couplings of the spins."]}}